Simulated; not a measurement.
{"formula": "Tm2Co12P7", "space_group": "P-6", "property": "Bader charges", "method": {"name": "r²SCAN, with Bader's analysis of the density", "program": "our DFT code", "known_error": "In our tests on ten compounds of lanthanides with 4f in the core, our DFT code's charge on the lanthanide was 0.03 to 0.08 e higher than VASP's, and no other element's differed by more."}, "notes": ["Sites are numbered by element in the order of the structure's list, and are given only where an element's atoms differ by 0.05 e or more.", "A Bader charge is not an oxidation state: in a salt it's usually smaller, and in an alloy it also counts how the atoms share the space.", "Our own script averages the atoms' charges, and gives any maximum of the density on a bond between two like atoms of a non-metal or metalloid to those atoms.", "Electrons between the atoms, as in an electride, count as an atom's unless the density has a maximum there.", "The remaining notes are on the crystal's structure and ground state.", "Tm is calculated as trivalent, with its 4f electrons held in the core, so their moment and levels are left out. Its PAW file is pslibrary's, regenerated with an added f projector that was set by agreement with VASP.", "r²SCAN puts the magnetic metals Cr, Fe and Co too low in energy beside many of their compounds, so one that has been made can seem unstable, most of all where that element is among its competing phases.", "r²SCAN can give a metal moments that are too large, or that the real one lacks, and can choose the wrong order."], "values": {"mean_charges_e": {"Tm": 1.66, "Co": 0.12, "P": -0.67}, "charges_of_unlike_sites_e": {"Co1": 0.02, "Co2": 0.05, "Co3": -0.01, "Co4": 0.4, "P1": -0.45, "P2": -0.7, "P3": -0.72}, "mean_basin_volumes_Å3": {"Tm": 12.9, "Co": 10.3, "P": 13.6}}, "structure": {"cell": {"a": 8.896, "c": 3.563}, "sites": [["Tm", "1a", 0, 0, 0], ["Tm", "1d", "1/3", "2/3", 0.5], ["Co", "3j", 0.0998, 0.3935, 0], ["Co", "3j", 0.3936, 0.2145, 0], ["Co", "3k", 0.049, 0.7674, 0.5], ["Co", "3k", 0.5375, 0.1045, 0.5], ["P", "1e", "2/3", "1/3", 0], ["P", "3j", 0.0765, 0.6296, 0], ["P", "3k", 0.2618, 0.0413, 0.5]], "relaxed_in": "r²SCAN", "starting_structure": "a calculated one from the Materials Project"}, "ground_state": {"method": "r²SCAN", "program": "our DFT code", "energy_above_hull_meV_per_atom": 1, "magnetic_order_without_4f_moments": "ferromagnetic"}, "run_times": {"this_property": ["Our DFT code, r²SCAN single point with Bader charges (21 atoms, 504 k-points, spin-polarised): 2.4 min on 16 vCPUs (AMD EPYC)."]}}